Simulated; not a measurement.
{"formula": "WMo", "space_group": "Cmmm", "property": "electron–phonon coupling and superconductivity", "method": {"name": "Harmonic phonons and their coupling to the electrons by linear response in r²SCAN, without spin–orbit coupling, and then the isotropic Eliashberg equations, with an assumed μ* of 0.13, the conventional value (arXiv:cond-mat/9604124), which we take at the phonons' root mean square energy", "program": "dft", "known_error": "In our tests on 39 superconductors it gave 0.3 to 5.5 times the measured transition temperature, and typically 1.3 times, on 20 its λ was typically 1.5 times the value inferred from experiment, and a few metals that hardly superconduct, or don't, got transitions of up to 12 K."}, "notes": ["The mesh of phonons stands for a supercell 13 Å wide. The electrons' smearing of 0.4 eV, with which the phonons were calculated, can hide a weak charge-density wave. For the sums over the Fermi surface, the phonons and their coupling were interpolated onto a much denser mesh.", "The anisotropic transition temperature is from equations that let the gap vary over the Fermi surface, and follow the density of states away from the Fermi level.", "Spin–orbit coupling is left out, which may matter with W.", "A transition temperature of zero means that none was found down to 0.1 K."], "caution": "Some of these results are doubtful; see the notes after them.", "structure": {"cell": {"a": 3.159, "b": 4.471, "c": 4.468}, "sites": [["W", "2a", 0, 0, 0], ["Mo", "2c", 0.5, 0, 0.5]], "relaxed_in": "r²SCAN", "starting_structure": "a calculated one from the Materials Project"}, "values": {"electron_phonon_coupling_lambda": 0.33, "lambda_by_the_element_that_moves": {"W": 0.17, "Mo": 0.17}, "three_lowest_branches_share_of_lambda_percent": 52, "most_strongly_coupled_share_of_the_zone_that_gives_half_of_lambda_percent": 31, "superconducting_temperature_K": 0.0, "superconducting_temperature_at_other_mu_star_K": {"0.10": 0.28, "0.16": 0}, "superconducting_temperature_anisotropic_K": 0.14, "sommerfeld_coefficient_with_phonon_enhancement_mJ_per_K2_per_mol_of_formula_units": 2.9, "states_of_both_spins_at_fermi_level_per_eV_per_atom": 0.46, "plasma_energy_eV": 7.9, "root_mean_square_fermi_speed_1e6_m_per_s": 0.91, "coupling_weighted_logarithmic_mean_phonon_energy_meV": 21, "coupling_weighted_root_mean_square_phonon_energy_meV": 23, "lambda_times_mean_square_phonon_energy_meV2": 180, "phonon_energy_below_which_half_of_lambda_lies_meV": 22, "highest_phonon_energy_meV": 33}, "ground_state": {"method": "r²SCAN", "program": "dft", "energy_above_hull_meV_per_atom": 7, "magnetic_order": "none"}, "notes_on_the_results": {"notes": ["With an eighth of the points on the mesh for the Fermi surface, λ comes out within 1%. The full mesh's density of states is within 3% of the converged one. The phonons' own mesh wasn't refined. The phonons were calculated directly at none of the wavevectors that would double the primitive cell, so an instability there could be missed.", "The remaining notes are on the crystal's structure and ground state.", "The crystal lies 7 meV per atom above another structure of this formula, one from OQMD in space group Pm-3m."]}, "run_times": {"this_property": ["r²SCAN single point (2 atoms, 288 k-points): 3 s on 4 vCPUs (Intel Xeon 6975P-C).", "r²SCAN relaxation (2 atoms, 2,916 k-points, 5 steps): 16 s on 4 vCPUs (Intel Xeon Platinum 8488C).", "r²SCAN relaxation (2 atoms, 6,912 k-points, 4 steps): 3 s on one H100 GPU.", "r²SCAN DFPT electron–phonon coupling with its ground state, Boltzmann resistivity and Eliashberg equations (2 atoms, 1,701 k-points, 63-point q-mesh, 32,256-point fine k- and q-mesh): 4.4 h on 16 vCPUs (Intel Xeon).", "Together these used 70 vCPU-hours and 3 s of an H100."]}}